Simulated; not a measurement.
{"formula": "Sr3CrN4", "space_group": "Pmn2_1", "property": "band gap under pressure", "method": {"name": "r²SCAN, from cells of slightly less and more volume with the shape and atoms relaxed, at 0 K", "program": "dft", "known_error": "In our tests of r²SCAN on nine mostly stiff crystals without moments, the gap's dE/d ln V was on average 1.0 eV from the measured one and its dE/dP 7 meV per GPa, though a soft crystal's error per GPa can be many times that."}, "notes": ["The remaining notes are on the crystal's structure and ground state.", "The gap in r²SCAN is typically 20 to 30% too narrow, by our tests."], "caution": "Some of these results are doubtful; see the notes after them.", "values": {"gap_slope_with_pressure_meV_per_GPa": 10.9, "gap_slope_with_log_volume_eV": -0.85, "least_direct_gap_slope_with_log_volume_eV": -1.11, "hydrostatic_bulk_modulus_GPa": 78.2}, "structure": {"cell": {"a": 7.723, "b": 6.824, "c": 5.509}, "sites": [["Sr", "2a", 0, 0.1289, 0], ["Sr", "4b", 0.24, 0.3272, 0.4994], ["Cr", "2a", 0, 0.8168, 0.4544], ["N", "2a", 0, 0.0703, 0.5221], ["N", "2a", 0, 0.8055, 0.145], ["N", "4b", 0.194, 0.6975, 0.5413]], "relaxed_in": "r²SCAN", "starting_structure": "a guess, made by putting other elements into a known structure and scaling its cell"}, "ground_state": {"method": "r²SCAN", "program": "dft", "energy_above_hull_meV_per_atom": 169, "band_gap_eV": 1.68, "magnetic_order": "none"}, "notes_on_the_results": {"notes": ["With 2% less and more volume (steps of 0.02 in ln V), and the shape and atoms relaxed, the pressure changes by +1.62 and −1.50 GPa, which is a bulk modulus of 78.2 GPa. Each 1% of volume changes a by 0.36%, b by 0.14% and c by 0.50%.", "The r²SCAN gap changes by +17 meV when squeezed and by −17 meV when stretched, so dE/d ln V is −0.85 eV and dE/dP is 10.9 meV per GPa.", "The least direct gap changes by +22 meV when squeezed and by −23 meV when stretched, so its dE/d ln V is −1.11 eV and its dE/dP is 14.2 meV per GPa.", "In this method a strain lowers the structure's energy, so it is mechanically unstable, and these results are for it with its symmetry kept.", "A slope of under 1 eV in the volume is within the method's error, so even its sign is unsure.", "The remaining notes are on the crystal's structure and ground state.", "The crystal lies 169 meV per atom above another structure of this formula, a measured one (COD 8100364) in space group Pbca."]}, "run_times": {"this_property": ["r²SCAN relaxation in a fixed cell, 6 runs (16 atoms, 144 k-points): from 12 s (2 steps) to 41 s (5 steps) on 16 vCPUs, summing to 3.0 min.", "r²SCAN single point with band energies, 3 runs (16 atoms, 36 k-points, bands at 51 k-points): 8 to 10 s each on 16 vCPUs (AMD EPYC), summing to 26 s.", "Together these used 55 vCPU-minutes."]}}